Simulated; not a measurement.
{"formula": "Mo3Sb7", "space_group": "Im-3m", "property": "the elastic constants, and the bulk, shear and Young's moduli, in a hybrid", "method": {"name": "small strains in a hybrid, starting from the crystal as relaxed in r²SCAN0", "program": "dft", "run_in": "r²SCAN0", "in_general": "The crystal is strained slightly along each independent direction, in the hybrid that relaxed it and its own magnetic order. Each cell's atoms are relaxed on a coarse k-mesh, and r²SCAN's change of stress on a fine one corrects for that, except in a magnetic or correlated insulator, or where a strain nearly closes r²SCAN's gap. The moduli are Hill's means at 0 K. The DFT code relaxes the crystal and each strained cell's atoms, and gives the stresses. Our own scripts combine them and fit the constants.", "caveats": ["Those differ slightly, which adds to the error of any difference between the runs, and can by itself fail a check."]}, "caution": "Some of these results are doubtful; see the notes after them.", "structure": {"cell": {"a": 9.525}, "sites": [["Mo", "12e", 0.3458, 0, 0], ["Sb", "12d", 0.25, 0, 0.5], ["Sb", "16f", 0.1625, 0.1625, 0.1625]], "relaxed_in": "r²SCAN0", "starting_structure": "a calculated one from the Alexandria database"}, "values": {"bulk_modulus_in_GPa": null, "shear_modulus_in_GPa": null, "Young's_modulus_in_GPa": null}, "notes_on_the_results": {"notes": ["There are no reliable elastic constants in r²SCAN0. A strained cell lies 5.5 meV per atom lower than it would if its stress were linear in the strain, so the stresses give no reliable elastic constants. That can happen where a strain lets an open shell's orbitals or spins settle into another state, or where the crystal is near an instability.", "A linear fit to the stresses all the same gives, in GPa, C₁₁ = 215, C₁₂ = 91.5, C₄₄ = 85.0 (atoms relaxed under strains of about 2%). Hill's mean of those gives a bulk modulus of 133 GPa and a shear modulus of 74.9 GPa. These numbers may be far off, and don't count as results."]}, "run_times": {"this_calculation": ["r²SCAN relaxation in a fixed cell for the elastic constants, 6 runs (20 atoms, 7×7×7 k-mesh, spin-polarised): from 1.8 min (6 steps) to 7.4 min (10 steps) on 16 vCPUs (AMD EPYC), summing to 31 min.", "r²SCAN0 relaxation in a fixed cell for the elastic constants, 3 runs (20 atoms, 2×2×2 k-mesh, spin-polarised): from 7.3 min (3 steps) to 30 min (8 steps) on 16 vCPUs, summing to 52 min.", "r²SCAN single point for the elastic constants, 10 runs (20 atoms, spin-polarised): from 11 s (2×2×2 k-mesh) to 24 s (3×3×3 k-mesh) on 4 vCPUs (AMD EPYC), summing to 3.0 min.", "r²SCAN single point for the elastic constants, 6 runs (20 atoms, 7×7×7 k-mesh, spin-polarised): 83 s to 4.6 min each on 16 vCPUs, summing to 13 min.", "r²SCAN0 single point for the elastic constants, 2 runs (20 atoms, 3×3×3 k-mesh, spin-polarised): 5.9 to 9.7 min each on 32 vCPUs (AMD EPYC).", "Together these used 34 vCPU-hours."]}}